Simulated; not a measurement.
{"formula": "Li8ThO6", "space_group": "R-3", "property": "electric field gradients and quadrupole couplings", "method": {"name": "r²SCAN", "program": "dft", "known_error": "In our tests on 74 crystals, 83 quadrupole couplings of various elements lay typically 10% from the measured ones, and within 25% four times in five, though small ones can be far off."}, "notes": ["The gradients are for atoms at rest. Vzz is the tensor's principal value of largest size. A coupling is the size of eQVzz/h, for the isotope's tabulated quadrupole moment Q (Stone, IAEA, INDC(NDS)-0833, 2021). A site's number counts its element's sites in the structure's order.", "Spin–orbit coupling is left out, which can move the gradients at and beside Th. In our tests it moved some heavy elements' by next to nothing, and Bi's in Bi₂Se₃ by over half.", "We haven't compared a gradient at Th with measurement, so the known error doesn't cover it.", "The remaining notes are on the crystal's structure and ground state.", "The gap in r²SCAN is typically 20 to 30% too narrow, by our tests.", "With spin–orbit coupling a gap in r²SCAN is usually too narrow, so it needn't be nearer the real one than the gap without."], "caution": "Some of these results are doubtful; see the notes after them.", "structure": {"cell": {"a": 5.653, "c": 16.527}, "sites": [["Li", "6c", 0, 0, 0.3717], ["Li", "18f", 0.0206, 0.3044, 0.2074], ["Th", "3a", 0, 0, 0], ["O", "18f", 0.0032, 0.3592, 0.7551]], "relaxed_in": "r²SCAN", "starting_structure": "a calculated one from the Alexandria database"}, "values": {"sites": {"Li1": {"Vzz_1e21_V_per_m2": 0.173, "asymmetry": 0.0, "Vzz_axis": "along c", "isotope": "7Li", "quadrupole_coupling_size_MHz": 0.167, "highest_NQR_line_MHz": 0.084}, "Li2": {"Vzz_1e21_V_per_m2": -0.138, "asymmetry": 0.9, "Vzz_axis": "towards a neighbouring O", "isotope": "7Li", "quadrupole_coupling_size_MHz": 0.134, "highest_NQR_line_MHz": 0.075}, "Th": {"Vzz_1e21_V_per_m2": -42.7, "asymmetry": 0.0, "isotope": "229Th", "quadrupole_coupling_size_MHz": 3211, "highest_NQR_line_MHz": 963}, "O": {"Vzz_1e21_V_per_m2": -2.65, "asymmetry": 0.27, "isotope": "17O", "quadrupole_coupling_size_MHz": 1.64, "highest_NQR_line_MHz": 0.486}}}, "ground_state": {"method": "r²SCAN", "program": "dft", "energy_above_hull_meV_per_atom": 59, "magnetic_order": "none"}, "notes_on_the_results": {"notes": ["Where the asymmetry is near 1, Vzz's sign and axis say little."]}, "run_times": {"this_property": ["r²SCAN single point with electric field gradients (15 atoms, 320 k-points): 7 s on 4 vCPUs (AMD EPYC)."]}}